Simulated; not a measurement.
{"formula": "Ba2Pd6CuSb", "space_group": "C2/m", "property": "Bader charges", "method": {"name": "r²SCAN, with Bader's analysis of the density", "program": "our DFT code", "known_error": "In our tests on over 100 crystals, our DFT code's and VASP's mean charges of an element differed by 0.01 e in the median, and by about 0.3 e at most, in perchlorates, where our DFT code's match a calculation with all the electrons."}, "notes": ["Sites are numbered by element in the order of the structure's list, and are given only where an element's atoms differ by 0.05 e or more.", "A Bader charge is not an oxidation state: in a salt it's usually smaller, and in an alloy it also counts how the atoms share the space.", "Our own script averages the atoms' charges, and gives any maximum of the density on a bond between two like atoms of a non-metal or metalloid to those atoms.", "Electrons between the atoms, as in an electride, count as an atom's unless the density has a maximum there.", "The values leave out spin–orbit coupling."], "structure": {"cell": {"a": 12.544, "b": 5.665, "c": 8.582, "beta": 132.5}, "sites": [["Ba", "4i", 0.2638, 0, 0.7198], ["Pd", "4i", 0.2452, 0, 0.1038], ["Pd", "8j", 0.0199, 0.2396, 0.7676], ["Cu", "2a", 0, 0, 0], ["Sb", "2d", 0, 0.5, 0.5]], "relaxed_in": "r²SCAN", "starting_structure": "a calculated one from the Alexandria database"}, "values": {"mean_charges_e": {"Ba": 1.33, "Pd": -0.48, "Cu": -0.03, "Sb": 0.23}, "charges_of_unlike_sites_e": {"Pd1": -0.4, "Pd2": -0.51}, "mean_basin_volumes_Å3": {"Ba": 26.5, "Pd": 22.0, "Cu": 16.1, "Sb": 23.7}}, "ground_state": {"method": "r²SCAN", "program": "our DFT code", "energy_above_hull_meV_per_atom": 75, "magnetic_order": "none"}, "run_times": {"this_property": ["Our DFT code, r²SCAN single point with Bader charges (10 atoms, 384 k-points): 20 s on 16 vCPUs (AMD EPYC)."]}}